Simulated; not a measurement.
{"formula": "Pd2ZnAl", "space_group": "Fm-3m", "property": "orbital make-up of the electronic states", "method": {"name": "r²SCAN, with Löwdin's projections of the states", "program": "our DFT code", "known_error": "In our tests on 61 crystals, our DFT code and VASP agreed within 0.05 eV on a centre and 1 point on a share nine times in ten, but another choice of orbitals often changes a share by 10 to 60% of itself, and typically moves a centre by 0.1 eV, or by 0.3 for an early metal's d and 0.7 for a metal's p."}, "notes": ["Our DFT code projects the states on free atoms' orbitals, made orthogonal by Löwdin's method, and our own script averages over energy, so counts and shares are approximate.", "A shell's centre is the mean energy of the middle 80% of its filled states, over all its element's atoms, and its marks are the means around their 10% and 90% points. Its count includes its share of the bonds, so a formally empty shell has one too.", "In our tests against measurement (in arXiv:1505.05245 and arXiv:2007.11150), r²SCAN put the d states of Zn and Cd 1.6 to 3.2 eV too high.", "Energies are from the Fermi level, and states are counted down to −12 eV, or −17 for Zn 3d and Al 3p. A shell may have gaps between its marks, so its centre is a mean and needn't be a level. Weight in a distant band can pull a mark far out, and the centre too.", "Densities of states are of both spins, and are converged to about 5%, except beside narrow peaks and in dips. Those at the Fermi level are averaged over about 0.1 eV, so beside a steep edge they take in its tail.", "The rest of the states lies in shells that aren't named, such as most elements' outer s, or in no orbital, as between the atoms. Most metals' empty p shells aren't projected on, so their neighbours' counts and shares take in part of that weight."], "structure": {"cell": {"a": 6.079}, "sites": [["Pd", "8c", 0.25, 0.25, 0.25], ["Zn", "4a", 0, 0, 0], ["Al", "4b", 0.5, 0.5, 0.5]], "relaxed_in": "r²SCAN", "starting_structure": "a calculated one from the Alexandria database"}, "values": {"filled_shells": {"Pd 4d": {"electrons_per_atom": 9.5, "centre_eV": -3.74, "lower_mark_eV": -5.8, "upper_mark_eV": -2.2}, "Zn 3d": {"electrons_per_atom": 10.0, "centre_eV": -7.7, "lower_mark_eV": -7.9, "upper_mark_eV": -6.7}, "Al 3p": {"electrons_per_atom": 2.5, "centre_eV": -3.93, "lower_mark_eV": -7.5, "upper_mark_eV": -0.5}}, "states_at_the_fermi_level_per_eV_per_atom": 0.34, "mean_states_per_eV_per_atom_in_ranges_from_the_fermi_level": {"−1.5 to 0 eV": 0.3, "−0.3 to 0 eV": 0.37, "0 to 0.3 eV": 0.32, "0 to 1.5 eV": 0.27}, "shares_at_the_fermi_level_percent": {"Al 3p": 35, "Pd 4d": 35, "Zn 3d": 1, "the rest": 29}, "states_at_the_fermi_level_per_eV_per_atom_of_its_element": {"Pd 4d": 0.24, "Zn 3d": 0.009, "Al 3p": 0.48}}, "ground_state": {"method": "r²SCAN", "program": "our DFT code", "energy_above_hull_meV_per_atom": 12, "magnetic_order": "none"}, "notes_on_the_results": {"notes": ["Within 1.5 eV of the Fermi level the density of states, per eV and atom and averaged over about 0.1 eV, is highest (0.54) at −0.60 eV. It stays above half of that from −0.78 to +0.72 eV. Within 1.5 eV of the Fermi level it is lowest (0.14) at −1.25 eV."]}, "run_times": {"this_property": ["Our DFT code, r²SCAN single point with density of states (4 atoms, 10×10×10 k-mesh, 19×19×19 k-mesh for the density of states): 12 s on 4 vCPUs (AMD EPYC)."]}}